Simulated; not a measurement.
{"property": "capture of carriers at a defect's level", "host": "bixbyite In₂O₃", "formula": "In2O3", "space_group": "Ia-3", "defect": "Si on a site of In next to Zn on a site of In", "symbol": "Si_In–Zn_In", "level": "(+2/+1)", "lies_on": "site 2 of In's 2 kinds (6 O at a mean 2.19 Å in the crystal) and site 2 of In's 2 kinds (6 O at a mean 2.19 Å in the crystal)", "series": ["Capture at the levels of Si_In–Zn_In in bixbyite In₂O₃", "Capture at the (+2/+1) level of Si_In in bixbyite In₂O₃, alone and with a neighbouring defect", "Capture at the (+2/+1) level of Zn_In in bixbyite In₂O₃, alone and with a neighbouring defect"], "method": "Every value is calculated by DFT, and not measured, in our plane-wave PAW DFT code. Each is under its method's name: the screened hybrid HSE06; DD-r²SCAN, which is r²SCAN with a share of 1/ε∞ = 0.232 of unscreened exact exchange; the middle-range hybrid HISS; or plain r²SCAN, whose gap is too narrow. The cell has 160 sites, on r²SCAN's lattice, with one mean-value k-point and smooth cutoffs centred on 510 eV (HSE06 and HISS) and 540 eV (DD-r²SCAN and r²SCAN). Each charge's start came from a search of many sites, shapes and spins in r²SCAN and HSE06, on an earlier build. HSE06 relaxed those starts. To find two states that a downhill path joins, one charge's structure is then given the other charge and relaxed. Each method relaxed both states at those spins, and followed each along the line through the minima, with closed shells kept unpolarised. Lower electronic states were searched for at both minima's structures, and not at the other points. The points take a looser SCF tolerance than the default, which moved a test's energy by under 0.2 meV. Where the carrier leaves its orbital on the defect, the difference of the two curves is extended as a straight line. Levels have Kumagai and Oba's correction (Phys. Rev. B 89, 195205), and count from that method's own band edges. The ions beyond the cell are added, as a second vibration that a point charge displaces, to the relaxation energies, Huang–Rhys factors, light, barriers and cross-sections. Cross-sections follow Alkauskas, Yan and Van de Walle (Phys. Rev. B 90, 075202), on each method's anharmonic curves. All take HSE06's electron–phonon coupling with the bands within 26 meV of the edge, uncorrected for the cell's charge, and a point charge's Sommerfeld factor at HSE06's harmonic mean mass. That analysis is by our own code. There is no spin–orbit coupling, dispersion term, vibrational entropy or narrowing of the gap by vibrations.", "lab_check": {"result": "This kind missed most of the marks that were set before it was compared with measurements. Only its levels passed. The figures are HSE06's, mostly for Si, Ge and GaN, and no gate oxide or silicon nitride was checked.", "levels": "Passed in HSE06 and DD-r²SCAN, and missed in the other two. 55 of 57 were found, and missed by 0.13 eV on average (10% of the gap), and by up to 0.67. DD-r²SCAN's missed by 0.13, HISS's by 0.18 and r²SCAN's by 0.28. Differences within a host missed by 0.14 eV, which is 90% of their mean size, though those over 0.2 eV had the right sign in 93% of pairs. The only three in oxides (Ga₂O₃ and ZnO) were all about 0.4 eV too shallow (34 to 71% of their depth). HSE06's gaps of GaN and AlN are 8% too narrow, and the other hybrids' 5 to 16% too wide. Oxides' gaps may be further off.", "relaxation_energies": "Missed. 20 were too large by 0.17 eV on average (53% of the measured mean), as an offset and not a factor, and the other hybrids' were larger still. In GaN about 0.07 eV of that comes from how the measured ones are defined. Changes within a host were good to 28%, and those over 0.1 eV had the right sign in 96% of pairs. Ten phonon energies were 37% too low, largely as they leave out the ions beyond the cell.", "light": "Missed. All 16 energies were too low, by 0.45 eV on average (17%; DD-r²SCAN's missed by 12% and HISS's by 11%) and by up to 1.3 in ZnO, though changes over 0.2 eV within a host all had the right sign. Ten widths in GaN were within 11% on average, but their order was unreliable.", "cross_sections": "Missed badly. 30 of 44 got a value. The 16 that release under three times their relaxation energy were off by a median factor of 10, and by up to 10⁵. The other 14 were off by a median factor of about 6,000, and by up to 10¹⁰ or more, nearly all too low, as were all 7 at attractive centres.", "barriers": "Missed. The cross-sections' own had a value for only 11, which missed by 0.02 eV on average, or as much as their size. Of the 16 classical barriers on the curves, 8 were under 0.1 eV, and the rest were 0.12 to 2.3 eV. So a high barrier or a small cross-section here doesn't show that the real capture is slow."}, "known_error": "A random sample, of 69 levels of 25 defects, was repeated in HSE06 in a cell about twice as large, at one k-point. In gaps over 2 eV the levels moved by 0.3% of the gap on average, the relaxation energies by 1.5% of their mean and the barriers by 5% of theirs. In narrower gaps those were 1.3%, 7% and 27%, the last mostly in a few cases. Cross-sections typically moved under twofold, but at worst by over 10⁵ (in Ge). By the later, fuller set of those repeats, about one in nine distances between the minima, and one in seven Huang–Rhys factors, moved by 10% or more. Searching 26 crossings in all coordinates changed their barriers by about 20% of their mean, and lowered 5 by over 0.1 eV. In a small cell, VASP's HSE06 repeated 172 sums of the two relaxation energies to 0.3% of their mean in the wider gaps, and to 0.5% in the narrower. In one more it ended in another electronic state, and was 55% higher. A barrier that rests on an extended curve is rough. Searching 61 defects again, with three times the random moves, found a lower state at 7 of their 183 stable charges (4%).", "definitions": "Q is the mass-weighted distance along the straight line from the higher charge's minimum (x = 0) to the lower's (x = 1). A charge's relaxation energy is its energy at the other's structure above its own minimum. Its phonon energy is from the cell's curvature along Q about that minimum, and its Huang–Rhys factor counts the phonons in its relaxation. A barrier on the curves is the least classical energy at which the two states meet, with the carrier at its band's edge. Tunnelling or a crossing off the line can make a real activation energy far lower, and a repulsive centre's field adds to it. Marcus's is (released − λ)²/4λ, for the mean relaxation energy λ, where the two are within twofold. A capture is inverted if it releases more than the final charge's relaxation energy. Light's energies are vertical ones, between the level and that band's edge. They're given where they lie in the gap and both charges keep the carrier on the defect, and don't show that it glows. A width is at half height, for a Gaussian. It takes one vibration along the line for all those in the cell, and so is narrower than they would give wherever soft and stiff ones both take part. A cross-section is for direct capture by many phonons alone, into one final structure, and is the coefficient over √(3kT/m), with the density-of-states mass. It leaves out capture through excited or hydrogen-like states, other vibrations, Auger capture and light, so a real one can be far larger. The carrier is taken to be in its band, though many oxides trap holes by themselves. A host's atom between the sites, with an empty site beside it, has sometimes just swung aside by about 1 Å, with its bonds whole. A small v is a vacancy.", "notes_with_values_in_HSE06_unless_they_name_another_method": ["In this host HSE06 traps a hole with no defect, about 0.12 eV from its band's edge. So a defect binds one only by as much as its level is deeper than that.", "Some of these results are doubtful; see the notes after them."], "band_gap_eV": {"HSE06": 2.6, "DD-r²SCAN": 3.52, "HISS": 3.55, "r²SCAN": 1.67}, "level_above_valence_band_eV": {"HSE06": 0.39, "DD-r²SCAN": 1.0, "HISS": 0.95, "r²SCAN": -0.16}, "distance_between_the_minima_u½Å": {"HSE06": 3.3, "DD-r²SCAN": 3.67, "HISS": 3.76, "r²SCAN": 2.81}, "longest_move_of_an_atom_Å": {"HSE06": 0.25, "DD-r²SCAN": 0.32, "HISS": 0.32, "r²SCAN": 0.23}, "part_of_each_relaxation_energy_from_ions_beyond_the_cell_eV": 0.22, "states": [{"charge": 2, "net_spin_μB": 2, "structure_in_HSE06": "One O lies between the sites, with 1 Si at 1.65 Å, 6 O at 2.30 to 2.83 Å and 2 In at 2.43 to 2.51 Å. One Si lies 0.40 Å from a 6-fold site of In, with 4 O at 1.65 to 1.68 Å. One Zn lies on a 6-fold site of In, with 5 O at 2.04 to 2.20 Å. A 4-fold site of O is empty, 1.01 Å from the O, 2.55 Å from the Si and 2.36 Å from the Zn.", "relaxation_is_a_rough_one_from_an_extended_curve_in": "HSE06 and r²SCAN", "relaxation_energy_eV": {"HSE06": 0.94, "DD-r²SCAN": 1.1, "HISS": 1.23, "r²SCAN": 0.61}, "phonon_energy_meV": {"HSE06": 25, "DD-r²SCAN": 24, "HISS": 25, "r²SCAN": 22}, "Huang_Rhys_factor": {"HSE06": 32.0, "DD-r²SCAN": 39.0, "HISS": 43.0, "r²SCAN": 21.0}}, {"charge": 1, "net_spin_μB": 1, "structure_in_HSE06": "One Si lies 0.42 Å from a 6-fold site of In, with 4 O at 1.65 to 1.68 Å. One Zn lies on a 6-fold site of In, with 5 O at 2.04 to 2.21 Å. Those two atoms are 4.22 Å apart.", "relaxation_energy_eV": {"HSE06": 1.1, "DD-r²SCAN": 1.24, "HISS": 1.34, "r²SCAN": 0.75}, "phonon_energy_meV": {"HSE06": 27, "DD-r²SCAN": 26, "HISS": 26, "r²SCAN": 26}, "Huang_Rhys_factor": {"HSE06": 36.0, "DD-r²SCAN": 42.0, "HISS": 46.0, "r²SCAN": 23.0}}], "electron_capture": {"reaction": "Si_In–Zn_In(+2) + e⁻ → Si_In–Zn_In(+1)", "centre": "attractive", "energy_released_eV": {"HSE06": 2.22, "DD-r²SCAN": 2.52, "HISS": 2.59, "r²SCAN": 1.83}, "barrier_rests_on_an_extended_curve_in": "HSE06, DD-r²SCAN, HISS and r²SCAN", "Marcus's_barrier_eV": {"HSE06": 0.35, "DD-r²SCAN": 0.39, "HISS": 0.33, "r²SCAN": 0.48}, "emitted_light_eV": {"HSE06": 1.12, "DD-r²SCAN": 1.28, "HISS": 1.26, "r²SCAN": 1.08}, "its_width_at_0_K_eV": {"HSE06": 0.43, "DD-r²SCAN": 0.47, "HISS": 0.49, "r²SCAN": 0.37}, "doubts_on_the_cross_section": "The coupling along the line is very weak, as it is where symmetry forbids it, so other vibrations, or a band just past the edge, may carry the capture. An attractive centre often captures much faster through its hydrogen-like states.", "direct_multiphonon_cross_section_at_300_K_cm²": {"HSE06": 7.7e-21, "DD-r²SCAN": 4.4e-21, "HISS": 1.3e-20, "r²SCAN": 6.2e-22}, "its_range_among_the_hybrids_in_decades": 0.5, "in_HSE06": {"coupling_eV_per_u½Å": 0.0017, "coupling_taken_at": "Si_In–Zn_In(+2)", "Sommerfeld_factor_at_300_K": 14.0, "coefficient_at_300_K_cm³_per_s": 1.9e-13, "cross_section_cm²": {"150 K": 8.5e-22, "450 K": 4.4e-20}, "its_activation_energy_near_300_K_eV": 0.11}}, "hole_capture": {"reaction": "Si_In–Zn_In(+1) + h⁺ → Si_In–Zn_In(+2)", "centre": "repulsive", "energy_released_eV": {"HSE06": 0.39, "DD-r²SCAN": 1.0, "HISS": 0.95, "r²SCAN": -0.16}, "barrier_rests_on_an_extended_curve_in": "r²SCAN", "barrier_on_the_curves_eV": {"DD-r²SCAN": 0.0, "HISS": 0.02}, "Marcus's_barrier_eV": {"HSE06": 0.1, "DD-r²SCAN": 0.01, "HISS": 0.02, "r²SCAN": 0.26}, "absorbed_light_that_frees_the_carrier_eV": {"HSE06": 1.49, "DD-r²SCAN": 2.24, "HISS": 2.29, "r²SCAN": 0.59}, "doubts_on_the_cross_section": "A point charge overstates the repulsion of so heavy or weakly screened a carrier.", "direct_multiphonon_cross_section_at_300_K_cm²": {"HSE06": 1.1e-22, "DD-r²SCAN": 5.3e-21, "HISS": 2.6e-21, "r²SCAN": "under 1e-24"}, "its_range_among_the_hybrids_in_decades": 1.7, "in_HSE06": {"coupling_eV_per_u½Å": 0.0047, "coupling_taken_at": "Si_In–Zn_In(+2)", "Sommerfeld_factor_at_300_K": 3.1e-06, "coefficient_at_300_K_cm³_per_s": 5.6e-16, "cross_section_cm²": {"150 K": "under 1e-24", "450 K": 1.4e-21}, "its_activation_energy_near_300_K_eV": 0.18}}, "agreement_between_methods": {"the_level_lies": {"in the gap's lower half": "HSE06, DD-r²SCAN and HISS", "outside the gap": "r²SCAN"}, "the_lower_barrier_on_the_curves_is": {"the hole's": "HSE06, DD-r²SCAN, HISS and r²SCAN"}, "the_electron's_capture_is": {"inverted": "HSE06, DD-r²SCAN, HISS and r²SCAN"}, "the_hole's_capture_is": {"not inverted": "HSE06, DD-r²SCAN, HISS and r²SCAN"}, "range_of_λ_among_the_hybrids_as_percent_of_its_mean": 23}, "atoms_in_HSE06": {"orbital_that_takes_the_carrier": "By Löwdin's projections at x = 0.5 and one k-point, which can make like atoms differ, it has 64% on O11 (mostly p), 13% on O13 (mostly p) and 7% on O1 (mostly p), and 4% on the half of the atoms that is furthest from the defect.", "bonds_and_near_distances_that_change_most_Å_from_+2_to_+1": ["In2–O1 2.506 → 2.724", "O11–In3 2.252 → 2.099", "In2–O11 2.214 → 2.085", "In6–O13 2.296 → 2.179", "O4–In4 2.361 → 2.469", "In5–O3 2.518 → 2.414"], "columns": "atom | place at x = 0, in Å from the defect's middle | move to x = 1, in Å | moments at x = 0 and 1, in μB | Bader charges likewise", "nearest_atoms": ["Si1 | 0.49 -1.40 -1.38 | 0.03 0.05 -0.02 | 0.01 0.01 | 3.28 3.28", "Zn1 | 0.64 1.80 1.43 | -0.01 -0.01 -0.01 | 0.00 0.00 | 1.36 1.36", "O1 | -0.52 -0.51 -0.43 | 0.12 0.20 -0.08 | 0.35 0.40 | -1.33 -1.29", "O2 | 1.52 -0.46 -2.27 | 0.06 0.02 -0.05 | 0.00 0.00 | -1.53 -1.52", "O3 | 1.44 -2.24 -0.31 | 0.08 0.08 -0.03 | 0.02 0.01 | -1.52 -1.53", "O4 | -0.35 -2.40 -2.43 | 0.04 0.06 -0.03 | 0.00 0.00 | -1.53 -1.53", "O5 | 1.53 0.15 2.21 | -0.02 0.00 0.00 | 0.00 0.00 | -1.30 -1.30", "O6 | 1.74 2.91 2.78 | -0.01 -0.01 0.00 | 0.00 0.00 | -1.31 -1.31", "O7 | -0.64 2.66 0.00 | -0.01 0.04 0.01 | 0.00 0.00 | -1.29 -1.29", "O8 | 2.12 2.46 0.00 | -0.01 -0.01 -0.01 | 0.00 0.00 | -1.30 -1.30", "O9 | -1.04 2.42 2.71 | -0.01 0.01 0.01 | 0.00 0.00 | -1.30 -1.30", "In1 | -2.06 1.33 -0.83 | 0.03 0.00 -0.02 | 0.00 0.00 | 1.98 1.99", "In2 | -2.11 -1.29 1.35 | 0.00 -0.09 -0.03 | 0.01 0.00 | 1.98 1.96", "O10 | -1.16 0.32 -2.48 | 0.03 0.04 -0.03 | 0.63 0.54 | -0.91 -0.98", "O11 | -1.29 -2.99 0.18 | 0.12 0.13 -0.01 | 0.74 0.01 | -0.84 -1.29", "In3 | 0.53 -3.49 1.40 | -0.08 0.03 -0.05 | 0.01 0.00 | 1.99 1.98", "In4 | -2.06 -3.82 -1.62 | 0.02 0.03 0.17 | 0.00 0.00 | 1.99 1.98", "In5 | 3.01 -1.17 1.34 | -0.03 -0.01 -0.02 | 0.00 0.00 | 1.97 1.97", "O12 | -0.60 2.51 5.47 | -0.01 0.01 0.01 | 0.00 0.00 | -1.31 -1.31", "O13 | -2.96 -4.86 0.02 | -0.09 -0.10 -0.01 | 0.15 0.00 | -1.25 -1.31", "In6 | -4.22 -6.33 -1.20 | -0.01 0.00 0.01 | 0.00 0.00 | 1.97 1.97"]}, "curves_in_HSE06": {"columns": "x | Q in u½Å | the cell's energy in eV above its own minimum, of Si_In–Zn_In(+2) | of Si_In–Zn_In(+1). Brackets mark a point that the curve leaves out, as one charge's electrons are changing their state there or before it, and a dash one that wasn't obtained.", "points": ["-1.72 | -5.68 | 2.609 | –", "-1.28 | -4.22 | 1.408 | –", "-0.85 | -2.80 | 0.608 | –", "-0.42 | -1.40 | 0.148 | (1.351)", "0.00 | 0.00 | 0.000 | 0.875", "0.25 | 0.82 | 0.049 | 0.513", "0.50 | 1.65 | 0.191 | 0.232", "0.75 | 2.47 | 0.412 | 0.059", "1.00 | 3.30 | (0.620) | 0.000", "1.39 | 4.57 | (0.744) | 0.143", "1.79 | 5.90 | (1.178) | 0.603", "2.20 | 7.25 | (1.950) | 1.403", "2.63 | 8.67 | (3.120) | 2.601"]}, "host_crystal": {"primitive_cell_Å": ["5.0785 5.0785 5.0785", "5.0785 -5.0785 -5.0785", "-5.0785 5.0785 -5.0785"], "supercell_matrix": [[-1, 1, 0], [-1, -1, -2], [-1, -2, -1]], "nearest_image_Å": 14.4, "means_over_directions_in_r²SCAN": {"optical_permittivity": 4.31, "static_permittivity": 10.5, "mean_longitudinal_optical_phonon_meV": 70}, "masses_of_one_band_and_valley_in_HSE06": {"electron": {"density_of_states": 0.22, "harmonic_mean": 0.22}, "hole": {"density_of_states": 5.0, "harmonic_mean": 4.4}}}, "notes_on_the_results": {"notes_with_values_in_HSE06_unless_they_name_another_method": ["The search for starts, in HSE06 or r²SCAN, met a state well under its own lowest Si_In–Zn_In(+2), at this charge or another, in which the host had rearranged further or another defect had formed. That state wasn't taken as a start.", "The search for starts, in HSE06 or r²SCAN, met a state a little under its own lowest Si_In–Zn_In(+1), at this charge or another, in which the host had rearranged further or another defect had formed. That state wasn't taken as a start.", "In r²SCAN the level lies outside the gap, so one of the two charges would give up its carrier to a band.", "In r²SCAN the carrier changes its orbital on the defect between the minima. The curves keep to one orbital, so barriers beyond that change are less sure.", "With no defect, this host traps two holes in HSE06 as an O–O bond, and this level is little deeper than that, if at all. "]}, "run_times": ["HSE06 relaxation and search for lower electronic states in our DFT code, 3 runs (160 atoms): 27 to 60 s each on one H100.", "HSE06 in our DFT code: both charges' relaxations, the points of both curves, and the searches for lower electronic states (160 atoms): 318 s on one H100.", "HSE06 relaxation of the perfect supercell, and band edges in the primitive cell, in our DFT code (160 atoms): 18 s on one H200.", "HSE06 electron–phonon couplings with the band edges in our DFT code (160 atoms): 294 s on one H100.", "DD-r²SCAN in our DFT code: both charges' relaxations, the points of both curves, and the searches for lower electronic states (160 atoms): 397 s on one H100.", "DD-r²SCAN relaxation of the perfect supercell, and band edges in the primitive cell, in our DFT code (160 atoms): 17 s on one H100.", "HISS in our DFT code: both charges' relaxations, the points of both curves, and the searches for lower electronic states (160 atoms): 471 s on one H100.", "HISS relaxation of the perfect supercell, and band edges in the primitive cell, in our DFT code (160 atoms): 38 s on one H200.", "r²SCAN in our DFT code: both charges' relaxations, the points of both curves, and the searches for lower electronic states (160 atoms): 1,254 s on 32 vCPUs (Intel Xeon 6975P-C).", "r²SCAN relaxation of the perfect supercell, and band edges in the primitive cell, in our DFT code (160 atoms): 28 s on 32 vCPUs (AMD EPYC)."]}